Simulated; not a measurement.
{"formula": "Ca2CoSi2O7", "space_group": "P-42_1m", "property": "band gap and magnetic moments under pressure", "method": {"name": "r²SCAN+U (U = 2.3 eV on Co), from cells of slightly less and more volume with the shape and atoms relaxed, at 0 K", "program": "dft", "known_error": "In our tests of r²SCAN on nine mostly stiff crystals without moments, the gap's dE/d ln V was on average 1.0 eV from the measured one and its dE/dP 7 meV per GPa, though a soft crystal's error per GPa can be many times that, and those tests say nothing of a magnet's slopes."}, "notes": ["The remaining notes are on the crystal's structure and ground state.", "In our tests on oxides, the gap in r²SCAN with a U missed measured ones by 0.5 eV on average, and was about as often too wide as too narrow.", "r²SCAN+U can choose the wrong magnetic order, or give one to a crystal that really has none."], "caution": "Some of these results are doubtful; see the notes after them.", "values": {"gap_slope_with_pressure_meV_per_GPa": 0.2, "gap_slope_with_log_volume_eV": -0.02, "least_direct_gap_slope_with_log_volume_eV": 0.06, "log_moment_slope_with_log_volume": 0.02, "hydrostatic_bulk_modulus_GPa": 96.7}, "structure": {"cell": {"a": 7.832, "c": 5.004}, "sites": [["Ca", "4e", 0.1692, 0.6692, 0.4992], ["Co", "2a", 0, 0, 0], ["Si", "4e", 0.3592, 0.8592, 0.0699], ["O", "2c", 0, 0.5, 0.8149], ["O", "4e", 0.3571, 0.8571, 0.7507], ["O", "8f", 0.0817, 0.1863, 0.7755]], "relaxed_in": "r²SCAN+U (U = 2.3 eV on Co)", "starting_structure": "a calculated one from the Materials Project"}, "ground_state": {"method": "r²SCAN+U", "program": "dft", "energy_above_hull_meV_per_atom": 15, "band_gap_eV": 3.67, "magnetic_order": "antiferromagnetic"}, "notes_on_the_results": {"notes": ["With 2% less and more volume (steps of 0.02 in ln V), and the shape and atoms relaxed, in the same magnetic order, the pressure changes by +2.03 and −1.84 GPa, which is a bulk modulus of 96.7 GPa. Each 1% of volume changes a by 0.31% and c by 0.39%.", "The r²SCAN+U gap changes by +1 meV when squeezed and by 0 meV when stretched, so dE/d ln V is −0.02 eV and dE/dP is 0.2 meV per GPa.", "The least direct gap changes by −1 meV when squeezed and by +1 meV when stretched, so its dE/d ln V is 0.06 eV and its dE/dP is −0.6 meV per GPa.", "The integral of the spin density's size, which is 0.25 μB per atom, changes by −0.03% when squeezed and by +0.03% when stretched, so d ln m/d ln V is 0.02.", "A slope of under 1 eV in the volume is within the method's error, so even its sign is unsure."]}, "run_times": {"this_property": ["r²SCAN+U relaxation in a fixed cell, 5 runs (24 atoms, 128 k-points, spin-polarised): from 32 s (2 steps) to 65 s (5 steps) on 16 vCPUs (AMD EPYC), summing to 4.0 min.", "r²SCAN+U single point with band energies, 3 runs (24 atoms, 128 k-points, spin-polarised): from 30 s to 40 s (both of those: bands at 33 k-points) on 16 vCPUs (AMD EPYC), summing to 1.8 min.", "Together these used 93 vCPU-minutes."]}}